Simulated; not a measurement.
{"material": "amorphous LuScO₃ on 4H-SiC", "family": "amorphous insulators on GaN and silicon carbide", "design": {"channel": "4H-SiC", "host": "Lu", "guest": "Sc", "share": 0.5, "nitrogen": 0}, "what": "one periodic stack of amorphous LuScO₃ and 4H-SiC(0001), with two interfaces", "formula": "Lu19Sc19C120H24O69Si120", "method": "Quenched from the melt with the learned potential PET-MAD, and partly relaxed in r²SCAN with the channel's inner planes held. The barriers use this stack's line-up, HSE06 edges for the channel, and dielectric-dependent PBE0 edges for the vibrating glass. The channel is two mirrored halves, whose backs are capped with hydrogen and face each other across a gap.", "check_against_measurements": {"summary": "Barriers for holes were compared with 18 photoemission values from three groups, mostly of simple oxides on GaN. A change of insulator within one group's values was 0.63 eV off, against 1.03 eV for predicting no change, but among the metal oxides alone it was hardly better than predicting no change. Barriers for electrons failed the same check (1.6 eV off, no better than no change), and oxynitrides, the interface's own dipole and the other properties are unchecked.", "properties": {"barrier for holes": {"bar": "missed, with an error in a change of 0.63 eV, where 0.5 was allowed and predicting no change gives 1.03", "least_change_taken_as_resolved": "0.65 eV"}}, "failed": {"barrier for electrons": "an error in a change of 1.63 eV, against a bar of 0.50 and 1.60 for predicting no change"}}, "known_limit": "Against 12 measured cases on GaN and SiC, ten of this method's conduction edges were within about 0.8 eV, as often high as low. MgO's was about 3 eV too low, and that of an oxide of Al and Ti 1.5 eV too high. So a change in the barrier for electrons between insulators was no better than predicting none.", "caveats": ["By our own rule, a cell is partly crystallised if its cations' strongest Bragg peak is over half a perfect crystal's. Glassy ones have 0.15 to 0.4 of it, and some lie between.", "The hybrid's gaps of these glasses can miss those of real films by about 2 eV either way. Silica's is 9.9 eV against a measured 8.9 (Afanas'ev and Stesmans, 2000), and MgO's barriers on GaN are 2.3 eV for holes and 0.1 for electrons, against a measured 1.2 and 2.8 (Supardan and colleagues, 2019)."], "quench_ps": 13.8, "partly_crystallised": false, "strongest_bragg_peak_of_the_cations": 0.325, "barriers_ev": {"electrons": 0.512, "holes": 2.157}, "r2scan_gap_at_one_k_point_ev": 2.853, "largest_force_left_ev_angstrom": 0.076, "structure_from_learned_potential": {"lattice_angstrom": [[9.228, 5.328, 0.0], [-9.228, 5.328, 0.0], [0.0, 0.0, 44.212]], "sites_fractional": [["Si", 0.0003, 0.5047, 0.6206], ["Si", 0.1694, 0.8367, 0.6182], ["Si", 0.0011, 0.0069, 0.6182], ["Si", 0.1668, 0.3373, 0.6197], ["Si", 0.3357, 0.6702, 0.6206], ["Si", 0.3329, 0.1656, 0.6196], ["Si", 0.5043, 0.5048, 0.6203], ["Si", 0.6662, 0.8357, 0.6202], ["Si", 0.5009, 0.9996, 0.6208], ["Si", 0.667, 0.3373, 0.6203], ["Si", 0.8389, 0.6763, 0.6198], ["Si", 0.8335, 0.171, 0.6208], ["C", 0.1676, 0.6677, 0.6058], ["C", 0.3366, 0.002, 0.6054], ["C", 0.1685, 0.1716, 0.6051], ["C", 0.3352, 0.5033, 0.6063], ["C", 0.5006, 0.8345, 0.6056], ["C", 0.5004, 0.3353, 0.606], ["C", 0.6692, 0.6711, 0.606], ["C", 0.832, 0.0039, 0.6058], ["C", 0.6672, 0.1695, 0.6065], ["C", 0.8345, 0.5047, 0.6062], ["C", 0.0038, 0.8403, 0.6048], ["C", 0.9996, 0.3369, 0.6065], ["Si", 0.1668, 0.6664, 0.5629], ["Si", 0.3342, 0.0005, 0.5628], ["Si", 0.1672, 0.1678, 0.5627], ["Si", 0.3337, 0.5006, 0.5632], ["Si", 0.4999, 0.8334, 0.563], ["Si", 0.5, 0.3336, 0.5631], ["Si", 0.6669, 0.6673, 0.5631], ["Si", 0.8326, 0.0007, 0.5629], ["Si", 0.6667, 0.167, 0.5634], ["Si", 0.8335, 0.5006, 0.5632], ["Si", 0.0006, 0.8345, 0.5625], ["Si", 0.9996, 0.3339, 0.5632], ["C", 0.1667, 0.5, 0.5488], ["C", 0.3333, 0.8333, 0.5488], ["C", 0.1667, 1.0, 0.5488], ["C", 0.3333, 0.3333, 0.5488], ["C", 0.5, 0.6667, 0.5488], ["C", 0.5, 0.1667, 0.5488], ["C", 0.6667, 0.5, 0.5488], ["C", 0.8333, 0.8333, 0.5488], ["C", 0.6667, 1.0, 0.5488], ["C", 0.8333, 0.3333, 0.5488], ["C", 0.0, 0.6667, 0.5488], ["C", 0.0, 0.1667, 0.5488], ["Si", 0.1667, 0.5, 0.5059], ["Si", 0.3333, 0.8333, 0.5059], ["Si", 0.1667, 1.0, 0.5059], ["Si", 0.3333, 0.3333, 0.5059], ["Si", 0.5, 0.6667, 0.5059], ["Si", 0.5, 0.1667, 0.5059], ["Si", 0.6667, 0.5, 0.5059], ["Si", 0.8333, 0.8333, 0.5059], ["Si", 0.6667, 1.0, 0.5059], ["Si", 0.8333, 0.3333, 0.5059], ["Si", 0.0, 0.6667, 0.5059], ["Si", 0.0, 0.1667, 0.5059], ["C", 0.1667, 0.6667, 0.4917], ["C", 0.3333, 0.0, 0.4917], ["C", 0.1667, 0.1667, 0.4917], ["C", 0.3333, 0.5, 0.4917], ["C", 0.5, 0.8333, 0.4917], ["C", 0.5, 0.3333, 0.4917], ["C", 0.6667, 0.6667, 0.4917], ["C", 0.8333, 0.0, 0.4917], ["C", 0.6667, 0.1667, 0.4917], ["C", 0.8333, 0.5, 0.4917], ["C", 0.0, 0.8333, 0.4917], ["C", 0.0, 0.3333, 0.4917], ["Si", 0.1667, 0.6667, 0.449], ["Si", 0.3333, 0.0, 0.449], ["Si", 0.1667, 0.1667, 0.449], ["Si", 0.3333, 0.5, 0.449], ["Si", 0.5, 0.8333, 0.449], ["Si", 0.5, 0.3333, 0.449], ["Si", 0.6667, 0.6667, 0.449], ["Si", 0.8333, 0.0, 0.449], ["Si", 0.6667, 0.1667, 0.449], ["Si", 0.8333, 0.5, 0.449], ["Si", 0.0, 0.8333, 0.449], ["Si", 0.0, 0.3333, 0.449], ["C", 1.0, 0.5, 0.4349], ["C", 0.1667, 0.8333, 0.4349], ["C", 0.0, 0.0, 0.4349], ["C", 0.1667, 0.3333, 0.4349], ["C", 0.3333, 0.6667, 0.4349], ["C", 0.3333, 0.1667, 0.4349], ["C", 0.5, 0.5, 0.4349], ["C", 0.6667, 0.8333, 0.4349], ["C", 0.5, 1.0, 0.4349], ["C", 0.6667, 0.3333, 0.4349], ["C", 0.8333, 0.6667, 0.4349], ["C", 0.8333, 0.1667, 0.4349], ["Si", 1.0, 0.5, 0.392], ["Si", 0.1667, 0.8333, 0.392], ["Si", 0.0, 0.0, 0.392], ["Si", 0.1667, 0.3333, 0.392], ["Si", 0.3333, 0.6667, 0.392], ["Si", 0.3333, 0.1667, 0.392], ["Si", 0.5, 0.5, 0.392], ["Si", 0.6667, 0.8333, 0.392], ["Si", 0.5, 1.0, 0.392], ["Si", 0.6667, 0.3333, 0.392], ["Si", 0.8333, 0.6667, 0.392], ["Si", 0.8333, 0.1667, 0.392], ["C", 0.1667, 0.6667, 0.3778], ["C", 0.3333, 0.0, 0.3778], ["C", 0.1667, 0.1667, 0.3778], ["C", 0.3333, 0.5, 0.3778], ["C", 0.5, 0.8333, 0.3778], ["C", 0.5, 0.3333, 0.3778], ["C", 0.6667, 0.6667, 0.3778], ["C", 0.8333, 0.0, 0.3778], ["C", 0.6667, 0.1667, 0.3778], ["C", 0.8333, 0.5, 0.3778], ["C", 0.0, 0.8333, 0.3778], ["C", 0.0, 0.3333, 0.3778], ["H", 0.1667, 0.6667, 0.3536], ["H", 0.3333, 0.0, 0.3536], ["H", 0.1667, 0.1667, 0.3536], ["H", 0.3333, 0.5, 0.3536], ["H", 0.5, 0.8333, 0.3536], ["H", 0.5, 0.3333, 0.3536], ["H", 0.6667, 0.6667, 0.3536], ["H", 0.8333, 0.0, 0.3536], ["H", 0.6667, 0.1667, 0.3536], ["H", 0.8333, 0.5, 0.3536], ["H", 0.0, 0.8333, 0.3536], ["H", 0.0, 0.3333, 0.3536], ["Si", 0.9993, 0.5007, 0.0003], ["Si", 0.1671, 0.8331, 0.0005], ["Si", 0.9984, 0.9998, 0.0003], ["Si", 0.1676, 0.3437, 0.0001], ["Si", 0.3367, 0.6717, 0.9994], ["Si", 0.3341, 0.1681, 0.9996], ["Si", 0.499, 0.4996, 0.9989], ["Si", 0.666, 0.8317, 0.9994], ["Si", 0.5028, 0.002, 0.0004], ["Si", 0.6665, 0.3336, 0.0004], ["Si", 0.8322, 0.6654, 0.0003], ["Si", 0.8346, 0.1647, 0.9994], ["C", 0.1667, 0.6672, 0.0143], ["C", 0.3338, 0.0014, 0.0138], ["C", 0.1667, 0.17, 0.0126], ["C", 0.3357, 0.5042, 0.0142], ["C", 0.5021, 0.8361, 0.0143], ["C", 0.4995, 0.3326, 0.014], ["C", 0.6659, 0.6653, 0.0139], ["C", 0.8337, 0.9994, 0.0142], ["C", 0.6693, 0.1684, 0.014], ["C", 0.8323, 0.4996, 0.0144], ["C", 1.0, 0.8341, 0.014], ["C", 0.998, 0.3336, 0.0143], ["Si", 0.1668, 0.6667, 0.0569], ["Si", 0.3335, 0.0003, 0.0568], ["Si", 0.1667, 0.1674, 0.0564], ["Si", 0.334, 0.5011, 0.0567], ["Si", 0.5003, 0.8336, 0.0568], ["Si", 0.4998, 0.3331, 0.0568], ["Si", 0.6661, 0.6662, 0.0566], ["Si", 0.8334, 0.9999, 0.0569], ["Si", 0.6674, 0.167, 0.0569], ["Si", 0.833, 0.4998, 0.0571], ["Si", 0.9998, 0.8335, 0.057], ["Si", 0.9994, 0.3333, 0.0569], ["C", 0.1667, 0.5, 0.0711], ["C", 0.3333, 0.8333, 0.0711], ["C", 0.1667, 1.0, 0.0711], ["C", 0.3333, 0.3333, 0.0711], ["C", 0.5, 0.6667, 0.0711], ["C", 0.5, 0.1667, 0.0711], ["C", 0.6667, 0.5, 0.0711], ["C", 0.8333, 0.8333, 0.0711], ["C", 0.6667, 1.0, 0.0711], ["C", 0.8333, 0.3333, 0.0711], ["C", 0.0, 0.6667, 0.0711], ["C", 0.0, 0.1667, 0.0711], ["Si", 0.1667, 0.5, 0.1139], ["Si", 0.3333, 0.8333, 0.1139], ["Si", 0.1667, 1.0, 0.1139], ["Si", 0.3333, 0.3333, 0.1139], ["Si", 0.5, 0.6667, 0.1139], ["Si", 0.5, 0.1667, 0.1139], ["Si", 0.6667, 0.5, 0.1139], ["Si", 0.8333, 0.8333, 0.1139], ["Si", 0.6667, 1.0, 0.1139], ["Si", 0.8333, 0.3333, 0.1139], ["Si", 0.0, 0.6667, 0.1139], ["Si", 0.0, 0.1667, 0.1139], ["C", 0.1667, 0.6667, 0.1282], ["C", 0.3333, 0.0, 0.1282], ["C", 0.1667, 0.1667, 0.1282], ["C", 0.3333, 0.5, 0.1282], ["C", 0.5, 0.8333, 0.1282], ["C", 0.5, 0.3333, 0.1282], ["C", 0.6667, 0.6667, 0.1282], ["C", 0.8333, 0.0, 0.1282], ["C", 0.6667, 0.1667, 0.1282], ["C", 0.8333, 0.5, 0.1282], ["C", 0.0, 0.8333, 0.1282], ["C", 0.0, 0.3333, 0.1282], ["Si", 0.1667, 0.6667, 0.1709], ["Si", 0.3333, 0.0, 0.1709], ["Si", 0.1667, 0.1667, 0.1709], ["Si", 0.3333, 0.5, 0.1709], ["Si", 0.5, 0.8333, 0.1709], ["Si", 0.5, 0.3333, 0.1709], ["Si", 0.6667, 0.6667, 0.1709], ["Si", 0.8333, 0.0, 0.1709], ["Si", 0.6667, 0.1667, 0.1709], ["Si", 0.8333, 0.5, 0.1709], ["Si", 0.0, 0.8333, 0.1709], ["Si", 0.0, 0.3333, 0.1709], ["C", 1.0, 0.5, 0.185], ["C", 0.1667, 0.8333, 0.185], ["C", 0.0, 0.0, 0.185], ["C", 0.1667, 0.3333, 0.185], ["C", 0.3333, 0.6667, 0.185], ["C", 0.3333, 0.1667, 0.185], ["C", 0.5, 0.5, 0.185], ["C", 0.6667, 0.8333, 0.185], ["C", 0.5, 1.0, 0.185], ["C", 0.6667, 0.3333, 0.185], ["C", 0.8333, 0.6667, 0.185], ["C", 0.8333, 0.1667, 0.185], ["Si", 1.0, 0.5, 0.2278], ["Si", 0.1667, 0.8333, 0.2278], ["Si", 0.0, 0.0, 0.2278], ["Si", 0.1667, 0.3333, 0.2278], ["Si", 0.3333, 0.6667, 0.2278], ["Si", 0.3333, 0.1667, 0.2278], ["Si", 0.5, 0.5, 0.2278], ["Si", 0.6667, 0.8333, 0.2278], ["Si", 0.5, 1.0, 0.2278], ["Si", 0.6667, 0.3333, 0.2278], ["Si", 0.8333, 0.6667, 0.2278], ["Si", 0.8333, 0.1667, 0.2278], ["C", 0.1667, 0.6667, 0.2421], ["C", 0.3333, 0.0, 0.2421], ["C", 0.1667, 0.1667, 0.2421], ["C", 0.3333, 0.5, 0.2421], ["C", 0.5, 0.8333, 0.2421], ["C", 0.5, 0.3333, 0.2421], ["C", 0.6667, 0.6667, 0.2421], ["C", 0.8333, 0.0, 0.2421], ["C", 0.6667, 0.1667, 0.2421], ["C", 0.8333, 0.5, 0.2421], ["C", 0.0, 0.8333, 0.2421], ["C", 0.0, 0.3333, 0.2421], ["H", 0.1667, 0.6667, 0.2663], ["H", 0.3333, 0.0, 0.2663], ["H", 0.1667, 0.1667, 0.2663], ["H", 0.3333, 0.5, 0.2663], ["H", 0.5, 0.8333, 0.2663], ["H", 0.5, 0.3333, 0.2663], ["H", 0.6667, 0.6667, 0.2663], ["H", 0.8333, 0.0, 0.2663], ["H", 0.6667, 0.1667, 0.2663], ["H", 0.8333, 0.5, 0.2663], ["H", 0.0, 0.8333, 0.2663], ["H", 0.0, 0.3333, 0.2663], ["O", 0.6714, 0.9887, 0.7102], ["Lu", 0.9613, 0.3083, 0.8791], ["Lu", 0.4984, 0.8428, 0.882], ["O", 0.667, 0.3339, 0.9623], ["Sc", 0.1708, 0.3643, 0.8067], ["O", 0.6641, 0.8404, 0.6577], ["O", 0.2246, 0.7732, 0.8346], ["O", 0.5131, 0.1719, 0.9098], ["O", 0.1661, 0.3388, 0.6573], ["Sc", 0.5001, 0.3502, 0.933], ["O", 0.5307, 0.8869, 0.8349], ["O", 0.996, 0.5018, 0.9632], ["O", 0.5041, 0.502, 0.6573], ["O", 0.8702, 0.8727, 0.7097], ["Sc", 0.3364, 0.4599, 0.8724], ["Sc", 0.8374, 0.4988, 0.9345], ["O", 0.7537, 0.7347, 0.8358], ["Lu", 0.8114, 0.5286, 0.6874], ["O", 0.6701, 0.4748, 0.9067], ["O", 0.9848, 0.168, 0.72], ["O", 0.8368, 0.1757, 0.6589], ["Lu", 0.4279, 0.3191, 0.8165], ["O", 0.5235, 0.6577, 0.8793], ["Lu", 0.7154, 0.3401, 0.7541], ["Sc", 0.0612, 0.5884, 0.8141], ["O", 0.6716, 0.3409, 0.6576], ["O", 0.6706, 0.8309, 0.9632], ["O", 0.283, 0.2972, 0.7781], ["O", 0.5326, 0.1873, 0.7268], ["Lu", 0.9376, 0.9151, 0.8092], ["O", 0.2056, 0.0302, 0.7214], ["Sc", 0.1534, 0.1121, 0.8744], ["O", 0.8556, 0.6944, 0.6561], ["O", 0.8281, 0.3334, 0.9104], ["O", 0.5978, 0.4359, 0.7839], ["Sc", 0.6171, 0.2751, 0.8701], ["Lu", 0.4953, 0.4886, 0.7454], ["O", 0.4737, 0.6683, 0.7297], ["O", 0.0085, 0.1463, 0.8996], ["O", 0.9287, 0.6052, 0.849], ["O", 0.7193, 0.1544, 0.7732], ["Lu", 0.6413, 0.1637, 0.6878], ["Lu", 0.8061, 0.9614, 0.9303], ["O", 0.0792, 0.951, 0.8465], ["Lu", 0.0145, 0.3469, 0.6926], ["O", 0.9589, 0.1556, 0.7999], ["Lu", 0.0653, 0.9064, 0.6852], ["Sc", 0.9949, 0.8207, 0.9362], ["O", 0.9418, 0.7218, 0.7914], ["O", 0.227, 0.2742, 0.845], ["O", 0.0002, 0.982, 0.7638], ["Sc", 0.6782, 0.1649, 0.9356], ["Sc", 0.3387, 0.3335, 0.6758], ["O", 0.3383, 0.6795, 0.658], ["Lu", 0.8908, 0.7537, 0.7458], ["Lu", 0.1607, 0.2015, 0.938], ["O", 0.1632, 0.3598, 0.9634], ["Sc", 0.7086, 0.6416, 0.8787], ["O", 0.3042, 0.8091, 0.9018], ["Lu", 0.2945, 0.6753, 0.7487], ["Lu", 0.8098, 0.0285, 0.7547], ["O", 0.8561, 0.4355, 0.7948], ["Lu", 0.3393, 0.9827, 0.9323], ["Sc", 0.1548, 0.1649, 0.7433], ["O", 0.8428, 0.8069, 0.9057], ["O", 0.0031, 0.5105, 0.6585], ["O", 0.5084, 0.0164, 0.9634], ["O", 0.9985, 0.9979, 0.9617], ["O", 0.5069, 0.9937, 0.6575], ["O", 0.167, 0.8375, 0.9632], ["O", 0.4941, 0.4828, 0.9625], ["O", 0.9962, 0.0156, 0.6551], ["O", 0.8432, 0.6623, 0.9633], ["Sc", 0.3936, 0.944, 0.8171], ["O", 0.0379, 0.4023, 0.8344], ["O", 0.3215, 0.1589, 0.6565], ["Sc", 0.8365, 0.2458, 0.811], ["O", 0.6618, 0.0059, 0.907], ["O", 0.3454, 0.834, 0.7106], ["O", 0.7557, 0.2241, 0.8524], ["O", 0.0118, 0.6624, 0.9136], ["Sc", 0.1734, 0.6843, 0.6841], ["Sc", 0.5054, 0.7997, 0.6908], ["O", 0.3518, 0.8897, 0.7731], ["O", 0.3281, 0.3062, 0.9034], ["O", 0.7182, 0.8224, 0.7792], ["O", 0.3926, 0.5172, 0.8234], ["O", 0.0113, 0.7068, 0.71], ["O", 0.1711, 0.8341, 0.6551], ["O", 0.8253, 0.3503, 0.7113], ["O", 0.1581, 0.5388, 0.7142], ["O", 0.3369, 0.6818, 0.9631], ["O", 0.1815, 0.5392, 0.785], ["Lu", 0.1771, 0.6024, 0.9312], ["O", 0.1809, 0.4766, 0.8935], ["Sc", 0.3633, 0.0002, 0.7355], ["Sc", 0.8333, 0.9961, 0.6835], ["Sc", 0.7762, 0.5581, 0.816], ["O", 0.829, 0.1499, 0.9621], ["O", 0.7072, 0.5385, 0.7285], ["O", 0.3257, 0.3375, 0.7189], ["O", 0.4481, 0.1409, 0.836], ["Lu", 0.1026, 0.7859, 0.8713], ["Lu", 0.5718, 0.7286, 0.8166], ["O", 0.6076, 0.4399, 0.8482], ["O", 0.16, 0.9806, 0.9084], ["O", 0.3322, 0.1689, 0.9612]]}, "structure_after_r2scan": {"lattice_angstrom": [[9.228, 5.328, 0.0], [-9.228, 5.328, 0.0], [0.0, 0.0, 44.212]], "sites_fractional": [["Si", 0.9978, 0.4998, 0.6203], ["Si", 0.1682, 0.8331, 0.6184], ["Si", 0.9996, 0.0029, 0.6183], ["Si", 0.165, 0.3333, 0.6197], ["Si", 0.3342, 0.6662, 0.6202], ["Si", 0.3314, 0.1624, 0.6194], ["Si", 0.5023, 0.5009, 0.6203], ["Si", 0.6639, 0.8312, 0.6198], ["Si", 0.4983, 0.9956, 0.6205], ["Si", 0.6643, 0.3325, 0.6202], ["Si", 0.8369, 0.6718, 0.6199], ["Si", 0.8312, 0.1663, 0.6206], ["C", 0.1659, 0.6642, 0.6058], ["C", 0.3345, 0.9987, 0.6053], ["C", 0.1667, 0.168, 0.6052], ["C", 0.3336, 0.4996, 0.6062], ["C", 0.4989, 0.8312, 0.6054], ["C", 0.4989, 0.3322, 0.6059], ["C", 0.6678, 0.6673, 0.606], ["C", 0.8306, 0.0, 0.6058], ["C", 0.6654, 0.1658, 0.6064], ["C", 0.8323, 0.5007, 0.6063], ["C", 0.0022, 0.8365, 0.605], ["C", 0.9979, 0.333, 0.6065], ["Si", 0.1665, 0.6658, 0.563], ["Si", 0.3339, 1.0, 0.5628], ["Si", 0.1669, 0.1671, 0.5627], ["Si", 0.3335, 0.5, 0.5632], ["Si", 0.4996, 0.8328, 0.563], ["Si", 0.4998, 0.3331, 0.5632], ["Si", 0.6666, 0.6666, 0.5631], ["Si", 0.8323, 1.0, 0.563], ["Si", 0.6663, 0.1663, 0.5633], ["Si", 0.833, 0.5, 0.5633], ["Si", 0.0003, 0.8339, 0.5626], ["Si", 0.9994, 0.3332, 0.5632], ["C", 0.1667, 0.5, 0.5488], ["C", 0.3333, 0.8333, 0.5488], ["C", 0.1667, 1.0, 0.5488], ["C", 0.3333, 0.3333, 0.5488], ["C", 0.5, 0.6667, 0.5488], ["C", 0.5, 0.1667, 0.5488], ["C", 0.6667, 0.5, 0.5488], ["C", 0.8333, 0.8333, 0.5488], ["C", 0.6667, 1.0, 0.5488], ["C", 0.8333, 0.3333, 0.5488], ["C", 0.0, 0.6667, 0.5488], ["C", 0.0, 0.1667, 0.5488], ["Si", 0.1667, 0.5, 0.5059], ["Si", 0.3333, 0.8333, 0.5059], ["Si", 0.1667, 1.0, 0.5059], ["Si", 0.3333, 0.3333, 0.5059], ["Si", 0.5, 0.6667, 0.5059], ["Si", 0.5, 0.1667, 0.5059], ["Si", 0.6667, 0.5, 0.5059], ["Si", 0.8333, 0.8333, 0.5059], ["Si", 0.6667, 1.0, 0.5059], ["Si", 0.8333, 0.3333, 0.5059], ["Si", 0.0, 0.6667, 0.5059], ["Si", 0.0, 0.1667, 0.5059], ["C", 0.1667, 0.6667, 0.4917], ["C", 0.3333, 0.0, 0.4917], ["C", 0.1667, 0.1667, 0.4917], ["C", 0.3333, 0.5, 0.4917], ["C", 0.5, 0.8333, 0.4917], ["C", 0.5, 0.3333, 0.4917], ["C", 0.6667, 0.6667, 0.4917], ["C", 0.8333, 0.0, 0.4917], ["C", 0.6667, 0.1667, 0.4917], ["C", 0.8333, 0.5, 0.4917], ["C", 0.0, 0.8333, 0.4917], ["C", 0.0, 0.3333, 0.4917], ["Si", 0.1667, 0.6667, 0.449], ["Si", 0.3333, 0.0, 0.449], ["Si", 0.1667, 0.1667, 0.449], ["Si", 0.3333, 0.5, 0.449], ["Si", 0.5, 0.8333, 0.449], ["Si", 0.5, 0.3333, 0.449], ["Si", 0.6667, 0.6667, 0.449], ["Si", 0.8333, 0.0, 0.449], ["Si", 0.6667, 0.1667, 0.449], ["Si", 0.8333, 0.5, 0.449], ["Si", 0.0, 0.8333, 0.449], ["Si", 0.0, 0.3333, 0.449], ["C", 1.0, 0.5, 0.4349], ["C", 0.1667, 0.8333, 0.4349], ["C", 0.0, 0.0, 0.4349], ["C", 0.1667, 0.3333, 0.4349], ["C", 0.3333, 0.6667, 0.4349], ["C", 0.3333, 0.1667, 0.4349], ["C", 0.5, 0.5, 0.4349], ["C", 0.6667, 0.8333, 0.4349], ["C", 0.5, 1.0, 0.4349], ["C", 0.6667, 0.3333, 0.4349], ["C", 0.8333, 0.6667, 0.4349], ["C", 0.8333, 0.1667, 0.4349], ["Si", 1.0, 0.5, 0.392], ["Si", 0.1667, 0.8333, 0.392], ["Si", 0.0, 0.0, 0.392], ["Si", 0.1667, 0.3333, 0.392], ["Si", 0.3333, 0.6667, 0.392], ["Si", 0.3333, 0.1667, 0.392], ["Si", 0.5, 0.5, 0.392], ["Si", 0.6667, 0.8333, 0.392], ["Si", 0.5, 1.0, 0.392], ["Si", 0.6667, 0.3333, 0.392], ["Si", 0.8333, 0.6667, 0.392], ["Si", 0.8333, 0.1667, 0.392], ["C", 0.1667, 0.6667, 0.3778], ["C", 0.3333, 0.0, 0.3778], ["C", 0.1667, 0.1667, 0.3778], ["C", 0.3333, 0.5, 0.3778], ["C", 0.5, 0.8333, 0.3778], ["C", 0.5, 0.3333, 0.3778], ["C", 0.6667, 0.6667, 0.3778], ["C", 0.8333, 0.0, 0.3778], ["C", 0.6667, 0.1667, 0.3778], ["C", 0.8333, 0.5, 0.3778], ["C", 0.0, 0.8333, 0.3778], ["C", 0.0, 0.3333, 0.3778], ["H", 0.1667, 0.6667, 0.3536], ["H", 0.3333, 0.0, 0.3536], ["H", 0.1667, 0.1667, 0.3536], ["H", 0.3333, 0.5, 0.3536], ["H", 0.5, 0.8333, 0.3536], ["H", 0.5, 0.3333, 0.3536], ["H", 0.6667, 0.6667, 0.3536], ["H", 0.8333, 0.0, 0.3536], ["H", 0.6667, 0.1667, 0.3536], ["H", 0.8333, 0.5, 0.3536], ["H", 0.0, 0.8333, 0.3536], ["H", 0.0, 0.3333, 0.3536], ["Si", 0.9999, 0.4992, 0.0005], ["Si", 0.1672, 0.8323, 0.0005], ["Si", 0.9981, 0.9986, 0.0003], ["Si", 0.1675, 0.342, 1.0], ["Si", 0.3364, 0.6702, 0.9994], ["Si", 0.3338, 0.1668, 0.9996], ["Si", 0.4992, 0.4991, 0.9992], ["Si", 0.6652, 0.8302, 0.9996], ["Si", 0.5016, 0.0003, 0.0006], ["Si", 0.6663, 0.3325, 0.0008], ["Si", 0.8322, 0.6649, 0.0006], ["Si", 0.8345, 0.1635, 0.9997], ["C", 0.1668, 0.6663, 0.0142], ["C", 0.3334, 0.0004, 0.0139], ["C", 0.1666, 0.1688, 0.0126], ["C", 0.3355, 0.503, 0.0141], ["C", 0.5014, 0.8348, 0.0143], ["C", 0.4993, 0.3317, 0.014], ["C", 0.666, 0.6645, 0.0141], ["C", 0.8334, 0.9983, 0.0143], ["C", 0.6688, 0.167, 0.014], ["C", 0.8327, 0.4989, 0.0144], ["C", 0.0002, 0.8334, 0.014], ["C", 0.9982, 0.3324, 0.0143], ["Si", 0.1668, 0.6665, 0.0568], ["Si", 0.3334, 0.0001, 0.0568], ["Si", 0.1666, 0.1672, 0.0564], ["Si", 0.3339, 0.5009, 0.0567], ["Si", 0.5002, 0.8334, 0.0568], ["Si", 0.4997, 0.3329, 0.0568], ["Si", 0.6662, 0.666, 0.0567], ["Si", 0.8333, 0.9996, 0.0569], ["Si", 0.6673, 0.1667, 0.0569], ["Si", 0.833, 0.4996, 0.0571], ["Si", 0.9998, 0.8333, 0.0569], ["Si", 0.9994, 0.333, 0.0569], ["C", 0.1667, 0.5, 0.0711], ["C", 0.3333, 0.8333, 0.0711], ["C", 0.1667, 1.0, 0.0711], ["C", 0.3333, 0.3333, 0.0711], ["C", 0.5, 0.6667, 0.0711], ["C", 0.5, 0.1667, 0.0711], ["C", 0.6667, 0.5, 0.0711], ["C", 0.8333, 0.8333, 0.0711], ["C", 0.6667, 1.0, 0.0711], ["C", 0.8333, 0.3333, 0.0711], ["C", 0.0, 0.6667, 0.0711], ["C", 0.0, 0.1667, 0.0711], ["Si", 0.1667, 0.5, 0.1139], ["Si", 0.3333, 0.8333, 0.1139], ["Si", 0.1667, 1.0, 0.1139], ["Si", 0.3333, 0.3333, 0.1139], ["Si", 0.5, 0.6667, 0.1139], ["Si", 0.5, 0.1667, 0.1139], ["Si", 0.6667, 0.5, 0.1139], ["Si", 0.8333, 0.8333, 0.1139], ["Si", 0.6667, 1.0, 0.1139], ["Si", 0.8333, 0.3333, 0.1139], ["Si", 0.0, 0.6667, 0.1139], ["Si", 0.0, 0.1667, 0.1139], ["C", 0.1667, 0.6667, 0.1282], ["C", 0.3333, 0.0, 0.1282], ["C", 0.1667, 0.1667, 0.1282], ["C", 0.3333, 0.5, 0.1282], ["C", 0.5, 0.8333, 0.1282], ["C", 0.5, 0.3333, 0.1282], ["C", 0.6667, 0.6667, 0.1282], ["C", 0.8333, 0.0, 0.1282], ["C", 0.6667, 0.1667, 0.1282], ["C", 0.8333, 0.5, 0.1282], ["C", 0.0, 0.8333, 0.1282], ["C", 0.0, 0.3333, 0.1282], ["Si", 0.1667, 0.6667, 0.1709], ["Si", 0.3333, 0.0, 0.1709], ["Si", 0.1667, 0.1667, 0.1709], ["Si", 0.3333, 0.5, 0.1709], ["Si", 0.5, 0.8333, 0.1709], ["Si", 0.5, 0.3333, 0.1709], ["Si", 0.6667, 0.6667, 0.1709], ["Si", 0.8333, 0.0, 0.1709], ["Si", 0.6667, 0.1667, 0.1709], ["Si", 0.8333, 0.5, 0.1709], ["Si", 0.0, 0.8333, 0.1709], ["Si", 0.0, 0.3333, 0.1709], ["C", 1.0, 0.5, 0.185], ["C", 0.1667, 0.8333, 0.185], ["C", 0.0, 0.0, 0.185], ["C", 0.1667, 0.3333, 0.185], ["C", 0.3333, 0.6667, 0.185], ["C", 0.3333, 0.1667, 0.185], ["C", 0.5, 0.5, 0.185], ["C", 0.6667, 0.8333, 0.185], ["C", 0.5, 1.0, 0.185], ["C", 0.6667, 0.3333, 0.185], ["C", 0.8333, 0.6667, 0.185], ["C", 0.8333, 0.1667, 0.185], ["Si", 1.0, 0.5, 0.2278], ["Si", 0.1667, 0.8333, 0.2278], ["Si", 0.0, 0.0, 0.2278], ["Si", 0.1667, 0.3333, 0.2278], ["Si", 0.3333, 0.6667, 0.2278], ["Si", 0.3333, 0.1667, 0.2278], ["Si", 0.5, 0.5, 0.2278], ["Si", 0.6667, 0.8333, 0.2278], ["Si", 0.5, 1.0, 0.2278], ["Si", 0.6667, 0.3333, 0.2278], ["Si", 0.8333, 0.6667, 0.2278], ["Si", 0.8333, 0.1667, 0.2278], ["C", 0.1667, 0.6667, 0.2421], ["C", 0.3333, 0.0, 0.2421], ["C", 0.1667, 0.1667, 0.2421], ["C", 0.3333, 0.5, 0.2421], ["C", 0.5, 0.8333, 0.2421], ["C", 0.5, 0.3333, 0.2421], ["C", 0.6667, 0.6667, 0.2421], ["C", 0.8333, 0.0, 0.2421], ["C", 0.6667, 0.1667, 0.2421], ["C", 0.8333, 0.5, 0.2421], ["C", 0.0, 0.8333, 0.2421], ["C", 0.0, 0.3333, 0.2421], ["H", 0.1667, 0.6667, 0.2663], ["H", 0.3333, 0.0, 0.2663], ["H", 0.1667, 0.1667, 0.2663], ["H", 0.3333, 0.5, 0.2663], ["H", 0.5, 0.8333, 0.2663], ["H", 0.5, 0.3333, 0.2663], ["H", 0.6667, 0.6667, 0.2663], ["H", 0.8333, 0.0, 0.2663], ["H", 0.6667, 0.1667, 0.2663], ["H", 0.8333, 0.5, 0.2663], ["H", 0.0, 0.8333, 0.2663], ["H", 0.0, 0.3333, 0.2663], ["O", 0.6642, 0.9748, 0.7099], ["Lu", 0.9579, 0.2982, 0.8794], ["Lu", 0.4975, 0.8417, 0.8813], ["O", 0.667, 0.3317, 0.9626], ["Sc", 0.1637, 0.3456, 0.8071], ["O", 0.6602, 0.8325, 0.6573], ["O", 0.2081, 0.7457, 0.8342], ["O", 0.5164, 0.1736, 0.91], ["O", 0.1632, 0.332, 0.6573], ["Sc", 0.4979, 0.3488, 0.9338], ["O", 0.5239, 0.8751, 0.8341], ["O", 0.9968, 0.4988, 0.9634], ["O", 0.5009, 0.497, 0.6574], ["O", 0.8582, 0.8581, 0.7101], ["Sc", 0.3314, 0.4503, 0.8723], ["Sc", 0.8383, 0.4981, 0.9363], ["O", 0.7448, 0.7192, 0.8359], ["Lu", 0.8059, 0.516, 0.6873], ["O", 0.673, 0.4754, 0.9075], ["O", 0.9793, 0.154, 0.7195], ["O", 0.8313, 0.1663, 0.6588], ["Lu", 0.4186, 0.2961, 0.817], ["O", 0.5175, 0.6526, 0.8785], ["Lu", 0.7081, 0.3216, 0.7544], ["Sc", 0.0482, 0.5637, 0.8133], ["O", 0.6666, 0.3317, 0.6576], ["O", 0.6691, 0.8278, 0.9635], ["O", 0.2734, 0.2788, 0.7782], ["O", 0.5253, 0.1677, 0.7273], ["Lu", 0.9261, 0.9003, 0.8091], ["O", 0.1946, 0.0086, 0.7213], ["Sc", 0.14, 0.095, 0.874], ["O", 0.854, 0.6866, 0.6565], ["O", 0.8219, 0.3319, 0.9095], ["O", 0.5903, 0.4166, 0.7845], ["Sc", 0.6557, 0.3053, 0.8766], ["Lu", 0.4887, 0.4698, 0.7462], ["O", 0.4664, 0.6485, 0.7298], ["O", 0.002, 0.1369, 0.8999], ["O", 0.9114, 0.5772, 0.8506], ["O", 0.7168, 0.1369, 0.7729], ["Lu", 0.6342, 0.1512, 0.6874], ["Lu", 0.8047, 0.958, 0.9308], ["O", 0.0587, 0.9279, 0.8478], ["Lu", 0.0059, 0.3323, 0.6919], ["O", 0.9478, 0.129, 0.8037], ["Lu", 0.053, 0.8888, 0.6847], ["Sc", 0.9954, 0.8192, 0.9362], ["O", 0.9301, 0.7023, 0.7918], ["O", 0.2229, 0.2619, 0.8457], ["O", 0.9917, 0.9664, 0.7636], ["Sc", 0.6754, 0.1595, 0.9367], ["Sc", 0.3357, 0.3276, 0.6757], ["O", 0.3357, 0.6706, 0.6577], ["Lu", 0.8853, 0.7382, 0.7457], ["Lu", 0.1602, 0.1985, 0.9375], ["O", 0.1638, 0.3563, 0.9632], ["Sc", 0.7029, 0.6399, 0.8793], ["O", 0.3024, 0.8048, 0.9013], ["Lu", 0.2843, 0.6524, 0.7478], ["Lu", 0.7984, 0.0065, 0.7532], ["O", 0.8437, 0.4132, 0.7958], ["Lu", 0.3391, 0.9808, 0.9315], ["Sc", 0.1488, 0.148, 0.7426], ["O", 0.8391, 0.8031, 0.906], ["O", 0.997, 0.5005, 0.6584], ["O", 0.5053, 0.0143, 0.9635], ["O", 0.9974, 0.9955, 0.9617], ["O", 0.501, 0.9866, 0.6571], ["O", 0.1681, 0.8375, 0.963], ["O", 0.4959, 0.4836, 0.9628], ["O", 0.9936, 0.0084, 0.6554], ["O", 0.8436, 0.6617, 0.9635], ["Sc", 0.3746, 0.9154, 0.8146], ["O", 0.0292, 0.3833, 0.8344], ["O", 0.3218, 0.1566, 0.6563], ["Sc", 0.8247, 0.2213, 0.8121], ["O", 0.6593, 0.0014, 0.9077], ["O", 0.3416, 0.8162, 0.7098], ["O", 0.7494, 0.2127, 0.8537], ["O", 0.0103, 0.6579, 0.9142], ["Sc", 0.1698, 0.6723, 0.683], ["Sc", 0.5011, 0.7822, 0.6905], ["O", 0.3328, 0.8586, 0.771], ["O", 0.3291, 0.3058, 0.904], ["O", 0.7072, 0.8045, 0.7792], ["O", 0.3822, 0.5036, 0.8229], ["O", 0.0051, 0.6922, 0.71], ["O", 0.1692, 0.8275, 0.6553], ["O", 0.8192, 0.3373, 0.7114], ["O", 0.1513, 0.5234, 0.7129], ["O", 0.3367, 0.6798, 0.9631], ["O", 0.1663, 0.5145, 0.784], ["Lu", 0.1779, 0.5984, 0.9312], ["O", 0.1751, 0.4675, 0.8936], ["Sc", 0.3536, 0.979, 0.7346], ["Sc", 0.8277, 0.9852, 0.683], ["Sc", 0.7647, 0.5389, 0.8164], ["O", 0.8289, 0.1488, 0.9622], ["O", 0.7011, 0.5227, 0.729], ["O", 0.3229, 0.3201, 0.719], ["O", 0.4039, 0.1002, 0.828], ["Lu", 0.0915, 0.7664, 0.8703], ["Lu", 0.5618, 0.7132, 0.8169], ["O", 0.5966, 0.4219, 0.8492], ["O", 0.1586, 0.9792, 0.9087], ["O", 0.3318, 0.1674, 0.9612]]}, "definitions": "The barrier for holes is the channel's valence edge less the insulator's, and that for electrons is the insulator's conduction edge less the channel's. By our own rule, the glass's valence edge passes over one filled level for every 20 anions, which in oxides usually puts it 0.2 to 0.7 eV under the highest, and with nitrogen can put it further. Its conduction edge passes over up to as many empty levels that are spread over fewer than ten atoms.", "run_times": ["r²SCAN and HSE06 on the channel's crystal (8 atoms): 8 s on 16 vCPUs (Intel Xeon).", "melt, quench and vibrations of the glass with PET-MAD, 6 runs (105 atoms): 1,645 to 2,265 s each on 4 vCPUs (AMD EPYC).", "r²SCAN relaxation of the glass in the DFT code, 6 runs (105 atoms): 235 to 772 s each on 16 vCPUs (AMD EPYC, Intel Xeon).", "levels of the glass in the DFT code, once with HSE06 and twice with dielectric-dependent PBE0, 6 runs (105 atoms): 438 to 767 s each on 16 vCPUs (AMD EPYC, Intel Xeon).", "melt and quench of the insulator on the channel with PET-MAD, 10 runs (275 atoms): 1,118 to 1,828 s each on 16 vCPUs (AMD EPYC).", "r²SCAN relaxation of the stack in the DFT code, 10 runs (371 atoms): 284 to 699 s each on 16 vCPUs (AMD EPYC, Intel Xeon)."]}